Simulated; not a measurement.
{"series": "Core levels after adsorption of AlMe2Cl on bare silicides and aluminides", "what_changes": "the compound", "about": "These values are gathered from the members' own records, and the series may have further members that aren't given here. A pair of members is compared in the methods that have both. The methods disagree on it if two put it in opposite orders, each by more than any stated margin, and it's otherwise too close to tell if one is within that margin. Signs are counted likewise. A percentage is null where the mean size is within the margin. Agreement between methods doesn't show that they're right.", "quantities": [{"quantity": "Al 2p3/2 binding energy from the Fermi level, in eV", "methods_and_checks": ["Plane-wave PAW DFT in VASP 6.6.1, as the difference of total energies with and without a core hole, corrected on a surface for the hole's periodic images. Each functional takes the same structure, which r²SCAN+rVV10 in our DFT code relaxed, mostly from a learned potential's proposal. Each element's binding energies are tied to one measured line, so the functionals' agreement on their size shows little, and it's their changes between members that test them. The runs have a frozen core, and on our test molecules r²SCAN's 2p shifts of Al, Si, P and S were on average 6 to 7% larger than all-electron PySCF's, by up to 0.6 eV, and some metals' were off by as large a share or more. A small shift whose initial- and final-state parts nearly cancel can be off by a larger one. A member with unlike atoms of an element gives the sort that its note names. Unless the quantity names an element, that atom can be of another element from one member to the next, as the one that binds comes first. Outside metals each face has its own zero, its vacuum level, so a change of binding energy between faces includes that of their potentials, and spectra wouldn't show it as it stands. Members can differ in their site and coverage, and their own records have the known errors."], "members": [{"member": "bare C54-TiSi₂(001)", "note": "2p3/2 of Al in AlMe2Cl, bonded to 2 C and Cl, and to Si and Ti of the surface; its sort is unchecked against measurements", "r²SCAN": 73.39, "RPBE": 73.36, "PBEsol": 73.31}, {"member": "bare CoSi₂(111), ending in a Si–Co–Si trilayer", "note": "2p3/2 of Al in AlMe2Cl, bonded to 2 C and Cl, and to Co of the surface; its sort is unchecked against measurements", "r²SCAN": 72.47, "RPBE": 72.53, "PBEsol": 72.5}, {"member": "bare NiSi(010), in the setting Pnma, whose b is the shortest axis", "note": "2p3/2 of Al in AlMe2Cl, bonded to 2 C and Cl, and to 2 Ni of the surface; its sort is unchecked against measurements", "r²SCAN": 73.2, "RPBE": 73.2, "PBEsol": 73.16}, {"member": "bare NiAl(110)", "note": "2p3/2 of Al in AlMe2Cl, bonded to 2 C and Cl, and to Ni of the surface; its sort is unchecked against measurements", "r²SCAN": 72.49, "RPBE": 72.54, "PBEsol": 72.49}, {"member": "bare RuAl(110)", "note": "2p3/2 of Al in AlMe2Cl, bonded to 2 C and Cl, and to 2 Ru and Al of the surface; its sort is unchecked against measurements", "r²SCAN": 72.94, "RPBE": 72.96, "PBEsol": 72.89}], "agreement": {"margin": 0.1, "all methods": {"on_each_member's_sign": {"agree": 5, "disagree": 0}, "on_each_pair's_order": {"agree": 9, "disagree": 0, "too_close_to_tell": 1}}, "RPBE against r²SCAN": {"on_each_member's_sign": {"agree": 5, "disagree": 0}, "on_each_pair's_order": {"agree": 9, "disagree": 0, "too_close_to_tell": 1}, "mean_difference": 0.02, "mean_absolute_difference_as_percent_of_the_mean_size": 0.0, "mean_absolute_difference_in_changes_between_members_as_percent_of_their_mean_size": 9.0}, "PBEsol against r²SCAN": {"on_each_member's_sign": {"agree": 5, "disagree": 0}, "on_each_pair's_order": {"agree": 9, "disagree": 0, "too_close_to_tell": 1}, "mean_difference": -0.028, "mean_absolute_difference_as_percent_of_the_mean_size": 0.1, "mean_absolute_difference_in_changes_between_members_as_percent_of_their_mean_size": 10.6}}}, {"quantity": "shift from free AlMe2Cl's Al bonded to 2 C and Cl, in eV", "methods_and_checks": ["Plane-wave PAW DFT in VASP 6.6.1, as the difference of total energies with and without a core hole, corrected on a surface for the hole's periodic images. Each functional takes the same structure, which r²SCAN+rVV10 in our DFT code relaxed, mostly from a learned potential's proposal. Each element's binding energies are tied to one measured line, so the functionals' agreement on their size shows little, and it's their changes between members that test them. The runs have a frozen core, and on our test molecules r²SCAN's 2p shifts of Al, Si, P and S were on average 6 to 7% larger than all-electron PySCF's, by up to 0.6 eV, and some metals' were off by as large a share or more. A small shift whose initial- and final-state parts nearly cancel can be off by a larger one. A member with unlike atoms of an element gives the sort that its note names. Unless the quantity names an element, that atom can be of another element from one member to the next, as the one that binds comes first. Outside metals each face has its own zero, its vacuum level, so a change of binding energy between faces includes that of their potentials, and spectra wouldn't show it as it stands. Members can differ in their site and coverage, and their own records have the known errors."], "members": [{"member": "bare C54-TiSi₂(001)", "note": "2p3/2 of Al in AlMe2Cl, bonded to 2 C and Cl, and to Si and Ti of the surface; counted from free AlMe2Cl's Al bonded to 2 C and Cl; its sort is unchecked against measurements", "r²SCAN": -3.3, "RPBE": -3.31, "PBEsol": -3.21}, {"member": "bare CoSi₂(111), ending in a Si–Co–Si trilayer", "note": "2p3/2 of Al in AlMe2Cl, bonded to 2 C and Cl, and to Co of the surface; counted from free AlMe2Cl's Al bonded to 2 C and Cl; its sort is unchecked against measurements", "r²SCAN": -2.69, "RPBE": -2.75, "PBEsol": -2.67}, {"member": "bare NiSi(010), in the setting Pnma, whose b is the shortest axis", "note": "2p3/2 of Al in AlMe2Cl, bonded to 2 C and Cl, and to 2 Ni of the surface; counted from free AlMe2Cl's Al bonded to 2 C and Cl; its sort is unchecked against measurements", "r²SCAN": -2.54, "RPBE": -2.59, "PBEsol": -2.48}, {"member": "bare NiAl(110)", "note": "2p3/2 of Al in AlMe2Cl, bonded to 2 C and Cl, and to Ni of the surface; counted from free AlMe2Cl's Al bonded to 2 C and Cl; its sort is unchecked against measurements", "r²SCAN": -3.14, "RPBE": -3.18, "PBEsol": -3.07}, {"member": "bare RuAl(110)", "note": "2p3/2 of Al in AlMe2Cl, bonded to 2 C and Cl, and to 2 Ru and Al of the surface; counted from free AlMe2Cl's Al bonded to 2 C and Cl; its sort is unchecked against measurements", "r²SCAN": -2.77, "RPBE": -2.8, "PBEsol": -2.68}], "agreement": {"margin": 0.1, "all methods": {"on_each_member's_sign": {"agree": 5, "disagree": 0}, "on_each_pair's_order": {"agree": 9, "disagree": 0, "too_close_to_tell": 1}}, "RPBE against r²SCAN": {"on_each_member's_sign": {"agree": 5, "disagree": 0}, "on_each_pair's_order": {"agree": 9, "disagree": 0, "too_close_to_tell": 1}, "mean_difference": -0.038, "mean_absolute_difference_as_percent_of_the_mean_size": 1.3, "mean_absolute_difference_in_changes_between_members_as_percent_of_their_mean_size": 6.1}, "PBEsol against r²SCAN": {"on_each_member's_sign": {"agree": 5, "disagree": 0}, "on_each_pair's_order": {"agree": 9, "disagree": 0, "too_close_to_tell": 1}, "mean_difference": 0.066, "mean_absolute_difference_as_percent_of_the_mean_size": 2.3, "mean_absolute_difference_in_changes_between_members_as_percent_of_their_mean_size": 8.6}}}, {"quantity": "Cl 2p3/2 binding energy from the Fermi level, in eV", "methods_and_checks": ["Plane-wave PAW DFT in VASP 6.6.1, as the difference of total energies with and without a core hole, corrected on a surface for the hole's periodic images. Each functional takes the same structure, which r²SCAN+rVV10 in our DFT code relaxed, mostly from a learned potential's proposal. Each element's binding energies are tied to one measured line, so the functionals' agreement on their size shows little, and it's their changes between members that test them. The runs have a frozen core, and on our test molecules r²SCAN's 2p shifts of Al, Si, P and S were on average 6 to 7% larger than all-electron PySCF's, by up to 0.6 eV, and some metals' were off by as large a share or more. A small shift whose initial- and final-state parts nearly cancel can be off by a larger one. A member with unlike atoms of an element gives the sort that its note names. Unless the quantity names an element, that atom can be of another element from one member to the next, as the one that binds comes first. Outside metals each face has its own zero, its vacuum level, so a change of binding energy between faces includes that of their potentials, and spectra wouldn't show it as it stands. Members can differ in their site and coverage, and their own records have the known errors."], "members": [{"member": "bare C54-TiSi₂(001)", "note": "2p3/2 of Cl in AlMe2Cl, bonded to Al, and to Ti of the surface; its sort is unchecked against measurements", "r²SCAN": 199.44, "RPBE": 199.4, "PBEsol": 199.43}, {"member": "bare CoSi₂(111), ending in a Si–Co–Si trilayer", "note": "2p3/2 of Cl in AlMe2Cl, bonded to Al, and to Si of the surface; its sort is unchecked against measurements", "r²SCAN": 198.86, "RPBE": 198.88, "PBEsol": 198.91}, {"member": "bare NiSi(010), in the setting Pnma, whose b is the shortest axis", "note": "2p3/2 of Cl in AlMe2Cl, bonded to Al, and to Si of the surface; its sort is unchecked against measurements", "r²SCAN": 199.41, "RPBE": 199.38, "PBEsol": 199.41}, {"member": "bare NiAl(110)", "note": "2p3/2 of Cl in AlMe2Cl, bonded to Al, and to Al of the surface; its sort is unchecked against measurements", "r²SCAN": 198.65, "RPBE": 198.69, "PBEsol": 198.69}, {"member": "bare RuAl(110)", "note": "2p3/2 of Cl in AlMe2Cl, bonded to Al, and to Ru of the surface; its sort is unchecked against measurements", "r²SCAN": 198.73, "RPBE": 198.77, "PBEsol": 198.8}], "agreement": {"margin": 0.1, "all methods": {"on_each_member's_sign": {"agree": 5, "disagree": 0}, "on_each_pair's_order": {"agree": 8, "disagree": 0, "too_close_to_tell": 2}}, "RPBE against r²SCAN": {"on_each_member's_sign": {"agree": 5, "disagree": 0}, "on_each_pair's_order": {"agree": 8, "disagree": 0, "too_close_to_tell": 2}, "mean_difference": 0.006, "mean_absolute_difference_as_percent_of_the_mean_size": 0.0, "mean_absolute_difference_in_changes_between_members_as_percent_of_their_mean_size": 10.2}, "PBEsol against r²SCAN": {"on_each_member's_sign": {"agree": 5, "disagree": 0}, "on_each_pair's_order": {"agree": 8, "disagree": 0, "too_close_to_tell": 2}, "mean_difference": 0.03, "mean_absolute_difference_as_percent_of_the_mean_size": 0.0, "mean_absolute_difference_in_changes_between_members_as_percent_of_their_mean_size": 9.3}}}, {"quantity": "shift from free AlMe2Cl's Cl bonded to Al, in eV", "methods_and_checks": ["Plane-wave PAW DFT in VASP 6.6.1, as the difference of total energies with and without a core hole, corrected on a surface for the hole's periodic images. Each functional takes the same structure, which r²SCAN+rVV10 in our DFT code relaxed, mostly from a learned potential's proposal. Each element's binding energies are tied to one measured line, so the functionals' agreement on their size shows little, and it's their changes between members that test them. The runs have a frozen core, and on our test molecules r²SCAN's 2p shifts of Al, Si, P and S were on average 6 to 7% larger than all-electron PySCF's, by up to 0.6 eV, and some metals' were off by as large a share or more. A small shift whose initial- and final-state parts nearly cancel can be off by a larger one. A member with unlike atoms of an element gives the sort that its note names. Unless the quantity names an element, that atom can be of another element from one member to the next, as the one that binds comes first. Outside metals each face has its own zero, its vacuum level, so a change of binding energy between faces includes that of their potentials, and spectra wouldn't show it as it stands. Members can differ in their site and coverage, and their own records have the known errors."], "members": [{"member": "bare C54-TiSi₂(001)", "note": "2p3/2 of Cl in AlMe2Cl, bonded to Al, and to Ti of the surface; counted from free AlMe2Cl's Cl bonded to Al; its sort is unchecked against measurements", "r²SCAN": -2.15, "RPBE": -2.23, "PBEsol": -2.1}, {"member": "bare CoSi₂(111), ending in a Si–Co–Si trilayer", "note": "2p3/2 of Cl in AlMe2Cl, bonded to Al, and to Si of the surface; counted from free AlMe2Cl's Cl bonded to Al; its sort is unchecked against measurements", "r²SCAN": -1.2, "RPBE": -1.35, "PBEsol": -1.26}, {"member": "bare NiSi(010), in the setting Pnma, whose b is the shortest axis", "note": "2p3/2 of Cl in AlMe2Cl, bonded to Al, and to Si of the surface; counted from free AlMe2Cl's Cl bonded to Al; its sort is unchecked against measurements", "r²SCAN": -1.22, "RPBE": -1.37, "PBEsol": -1.23}, {"member": "bare NiAl(110)", "note": "2p3/2 of Cl in AlMe2Cl, bonded to Al, and to Al of the surface; counted from free AlMe2Cl's Cl bonded to Al; its sort is unchecked against measurements", "r²SCAN": -1.87, "RPBE": -1.98, "PBEsol": -1.86}, {"member": "bare RuAl(110)", "note": "2p3/2 of Cl in AlMe2Cl, bonded to Al, and to Ru of the surface; counted from free AlMe2Cl's Cl bonded to Al; its sort is unchecked against measurements", "r²SCAN": -1.88, "RPBE": -1.93, "PBEsol": -1.77}], "agreement": {"margin": 0.1, "all methods": {"on_each_member's_sign": {"agree": 5, "disagree": 0}, "on_each_pair's_order": {"agree": 8, "disagree": 0, "too_close_to_tell": 2}}, "RPBE against r²SCAN": {"on_each_member's_sign": {"agree": 5, "disagree": 0}, "on_each_pair's_order": {"agree": 8, "disagree": 0, "too_close_to_tell": 2}, "mean_difference": -0.108, "mean_absolute_difference_as_percent_of_the_mean_size": 6.5, "mean_absolute_difference_in_changes_between_members_as_percent_of_their_mean_size": 10.5}, "PBEsol against r²SCAN": {"on_each_member's_sign": {"agree": 5, "disagree": 0}, "on_each_pair's_order": {"agree": 8, "disagree": 0, "too_close_to_tell": 2}, "mean_difference": 0.02, "mean_absolute_difference_as_percent_of_the_mean_size": 2.9, "mean_absolute_difference_in_changes_between_members_as_percent_of_their_mean_size": 15.6}}}, {"quantity": "C 1s binding energy from the Fermi level, in eV", "methods_and_checks": ["Plane-wave PAW DFT in VASP 6.6.1, as the difference of total energies with and without a core hole, corrected on a surface for the hole's periodic images. Each functional takes the same structure, which r²SCAN+rVV10 in our DFT code relaxed, mostly from a learned potential's proposal. Each element's binding energies are tied to one measured line, so the functionals' agreement on their size shows little, and it's their changes between members that test them. The runs have a frozen core, and on our test molecules r²SCAN's 2p shifts of Al, Si, P and S were on average 6 to 7% larger than all-electron PySCF's, by up to 0.6 eV, and some metals' were off by as large a share or more. A small shift whose initial- and final-state parts nearly cancel can be off by a larger one. A member with unlike atoms of an element gives the sort that its note names. Unless the quantity names an element, that atom can be of another element from one member to the next, as the one that binds comes first. Outside metals each face has its own zero, its vacuum level, so a change of binding energy between faces includes that of their potentials, and spectra wouldn't show it as it stands. Members can differ in their site and coverage, and their own records have the known errors."], "members": [{"member": "bare C54-TiSi₂(001)", "note": "1s of C in AlMe2Cl, bonded to 3 H and Al, and to Ti of the surface; its sort is unchecked against measurements", "r²SCAN": 284.15, "RPBE": 284.14, "PBEsol": 284.18}, {"member": "bare CoSi₂(111), ending in a Si–Co–Si trilayer", "note": "1s of C in AlMe2Cl, bonded to 3 H and Al; its sort is unchecked against measurements", "r²SCAN": 282.51, "RPBE": 282.65, "PBEsol": 282.7}, {"member": "bare NiSi(010), in the setting Pnma, whose b is the shortest axis", "note": "1s of C in AlMe2Cl, bonded to 3 H and Al, and to Ni of the surface; its sort is unchecked against measurements", "r²SCAN": 283.58, "RPBE": 283.64, "PBEsol": 283.68}, {"member": "bare NiAl(110)", "note": "1s of C in AlMe2Cl, bonded to 3 H and Al; its sort is unchecked against measurements", "r²SCAN": 282.81, "RPBE": 282.93, "PBEsol": 282.93}, {"member": "bare RuAl(110)", "note": "1s of C in AlMe2Cl, bonded to 3 H and Al, and to Ru of the surface; its sort is unchecked against measurements", "r²SCAN": 283.73, "RPBE": 283.81, "PBEsol": 283.85}], "agreement": {"margin": 0.1, "all methods": {"on_each_member's_sign": {"agree": 5, "disagree": 0}, "on_each_pair's_order": {"agree": 10, "disagree": 0}}, "RPBE against r²SCAN": {"on_each_member's_sign": {"agree": 5, "disagree": 0}, "on_each_pair's_order": {"agree": 10, "disagree": 0}, "mean_difference": 0.078, "mean_absolute_difference_as_percent_of_the_mean_size": 0.0, "mean_absolute_difference_in_changes_between_members_as_percent_of_their_mean_size": 8.6}, "PBEsol against r²SCAN": {"on_each_member's_sign": {"agree": 5, "disagree": 0}, "on_each_pair's_order": {"agree": 10, "disagree": 0}, "mean_difference": 0.112, "mean_absolute_difference_as_percent_of_the_mean_size": 0.0, "mean_absolute_difference_in_changes_between_members_as_percent_of_their_mean_size": 8.1}}}, {"quantity": "shift from free AlMe2Cl's C bonded to 3 H and Al, in eV", "methods_and_checks": ["Plane-wave PAW DFT in VASP 6.6.1, as the difference of total energies with and without a core hole, corrected on a surface for the hole's periodic images. Each functional takes the same structure, which r²SCAN+rVV10 in our DFT code relaxed, mostly from a learned potential's proposal. Each element's binding energies are tied to one measured line, so the functionals' agreement on their size shows little, and it's their changes between members that test them. The runs have a frozen core, and on our test molecules r²SCAN's 2p shifts of Al, Si, P and S were on average 6 to 7% larger than all-electron PySCF's, by up to 0.6 eV, and some metals' were off by as large a share or more. A small shift whose initial- and final-state parts nearly cancel can be off by a larger one. A member with unlike atoms of an element gives the sort that its note names. Unless the quantity names an element, that atom can be of another element from one member to the next, as the one that binds comes first. Outside metals each face has its own zero, its vacuum level, so a change of binding energy between faces includes that of their potentials, and spectra wouldn't show it as it stands. Members can differ in their site and coverage, and their own records have the known errors."], "members": [{"member": "bare C54-TiSi₂(001)", "note": "1s of C in AlMe2Cl, bonded to 3 H and Al, and to Ti of the surface; counted from free AlMe2Cl's C bonded to 3 H and Al; its sort is unchecked against measurements", "r²SCAN": -2.0, "RPBE": -2.08, "PBEsol": -1.97}, {"member": "bare CoSi₂(111), ending in a Si–Co–Si trilayer", "note": "1s of C in AlMe2Cl, bonded to 3 H and Al; counted from free AlMe2Cl's C bonded to 3 H and Al; its sort is unchecked against measurements", "r²SCAN": -2.11, "RPBE": -2.18, "PBEsol": -2.1}, {"member": "bare NiSi(010), in the setting Pnma, whose b is the shortest axis", "note": "1s of C in AlMe2Cl, bonded to 3 H and Al, and to Ni of the surface; counted from free AlMe2Cl's C bonded to 3 H and Al; its sort is unchecked against measurements", "r²SCAN": -1.6, "RPBE": -1.7, "PBEsol": -1.58}, {"member": "bare NiAl(110)", "note": "1s of C in AlMe2Cl, bonded to 3 H and Al; counted from free AlMe2Cl's C bonded to 3 H and Al; its sort is unchecked against measurements", "r²SCAN": -2.27, "RPBE": -2.34, "PBEsol": -2.26}, {"member": "bare RuAl(110)", "note": "1s of C in AlMe2Cl, bonded to 3 H and Al, and to Ru of the surface; counted from free AlMe2Cl's C bonded to 3 H and Al; its sort is unchecked against measurements", "r²SCAN": -1.43, "RPBE": -1.5, "PBEsol": -1.34}], "agreement": {"margin": 0.1, "all methods": {"on_each_member's_sign": {"agree": 5, "disagree": 0}, "on_each_pair's_order": {"agree": 9, "disagree": 0, "too_close_to_tell": 1}}, "RPBE against r²SCAN": {"on_each_member's_sign": {"agree": 5, "disagree": 0}, "on_each_pair's_order": {"agree": 9, "disagree": 0, "too_close_to_tell": 1}, "mean_difference": -0.078, "mean_absolute_difference_as_percent_of_the_mean_size": 4.1, "mean_absolute_difference_in_changes_between_members_as_percent_of_their_mean_size": 3.2}, "PBEsol against r²SCAN": {"on_each_member's_sign": {"agree": 5, "disagree": 0}, "on_each_pair's_order": {"agree": 10, "disagree": 0}, "mean_difference": 0.032, "mean_absolute_difference_as_percent_of_the_mean_size": 1.7, "mean_absolute_difference_in_changes_between_members_as_percent_of_their_mean_size": 8.2}}}, {"quantity": "shift from the substrate's own line, of a surface atom that the species has changed, in eV", "methods_and_checks": ["Plane-wave PAW DFT in VASP 6.6.1, as the difference of total energies with and without a core hole, corrected on a surface for the hole's periodic images. Each functional takes the same structure, which r²SCAN+rVV10 in our DFT code relaxed, mostly from a learned potential's proposal. Each element's binding energies are tied to one measured line, so the functionals' agreement on their size shows little, and it's their changes between members that test them. The runs have a frozen core, and on our test molecules r²SCAN's 2p shifts of Al, Si, P and S were on average 6 to 7% larger than all-electron PySCF's, by up to 0.6 eV, and some metals' were off by as large a share or more. A small shift whose initial- and final-state parts nearly cancel can be off by a larger one. A member with unlike atoms of an element gives the sort that its note names. Unless the quantity names an element, that atom can be of another element from one member to the next, as the one that binds comes first. Outside metals each face has its own zero, its vacuum level, so a change of binding energy between faces includes that of their potentials, and spectra wouldn't show it as it stands. Members can differ in their site and coverage, and their own records have the known errors."], "members": [{"member": "bare C54-TiSi₂(001)", "note": "2p3/2 of surface Ti bonded to H and 7 Si, and to C and Al of the species; its sort is unchecked against measurements", "r²SCAN": 0.72, "RPBE": 0.65, "PBEsol": 0.65}, {"member": "bare CoSi₂(111), ending in a Si–Co–Si trilayer", "note": "2p3/2 of surface Co bonded to 7 Si, and to Al of the species; its sort is unchecked against measurements", "r²SCAN": 0.01, "RPBE": -0.01, "PBEsol": -0.01}, {"member": "bare NiSi(010), in the setting Pnma, whose b is the shortest axis", "note": "2p3/2 of surface Ni bonded to 4 Si, and to C and Al of the species; its sort is unchecked against measurements", "r²SCAN": -0.61, "RPBE": -0.6, "PBEsol": -0.58}, {"member": "bare NiAl(110)", "note": "2p3/2 of surface Ni bonded to 6 Al and 4 Ni, and to Al of the species; its sort is unchecked against measurements", "r²SCAN": 0.12, "RPBE": 0.09, "PBEsol": 0.06}, {"member": "bare RuAl(110)", "note": "3d5/2 of surface Ru bonded to 6 Al and 4 Ru, and to C and Al of the species; its sort is unchecked against measurements", "r²SCAN": 0.26, "RPBE": 0.23, "PBEsol": 0.23}], "agreement": {"margin": 0.1, "all methods": {"on_each_member's_sign": {"agree": 3, "disagree": 0, "too_close_to_tell": 2}, "on_each_pair's_order": {"agree": 9, "disagree": 0, "too_close_to_tell": 1}}, "RPBE against r²SCAN": {"on_each_member's_sign": {"agree": 3, "disagree": 0, "too_close_to_tell": 2}, "on_each_pair's_order": {"agree": 9, "disagree": 0, "too_close_to_tell": 1}, "mean_difference": -0.028, "mean_absolute_difference_as_percent_of_the_mean_size": 9.3, "mean_absolute_difference_in_changes_between_members_as_percent_of_their_mean_size": 5.8}, "PBEsol against r²SCAN": {"on_each_member's_sign": {"agree": 3, "disagree": 0, "too_close_to_tell": 2}, "on_each_pair's_order": {"agree": 9, "disagree": 0, "too_close_to_tell": 1}, "mean_difference": -0.03, "mean_absolute_difference_as_percent_of_the_mean_size": 12.2, "mean_absolute_difference_in_changes_between_members_as_percent_of_their_mean_size": 8.2}}}]}